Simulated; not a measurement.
{"formula": "Sr2Ge3O8", "space_group": "C2/m", "property": "point defect", "of": {"defect": "Sb on Ge's site", "site": ["Ge", "4h", 0, 0.2639, 0.5]}, "method": {"name": "HSE06 supercell at one k-point, with the atoms held where r²SCAN left them after a search in PBEsol, and corrected for its size", "program": "VASP 6.6.1, with our DFT code for the band gap and the permittivities, and pydefect 0.10.1 for the correction"}, "notes": ["Charges from +1 to −1 were calculated, in a supercell of 78 atoms whose images lie 9.9 Å apart. There, at one mean-value k-point, away from Γ, VASP relaxed twelve defect structures with PBEsol, and then, with r²SCAN, the best at each charge that the defect held. A relaxation stops, often at its first step in the second functional, once it is predicted to gain under 4 meV more in the first or 8 meV in the second, and that gain is counted. One that runs out of steps may have up to 50 meV left. The size correction (after Kumagai and Oba) uses a static permittivity of 8.1 to 15.4 by axis. Of two sites it is on the one that is lowest at a charge of +1, by 0.21 eV in PBEsol. Its other charges were started only there, and on another site its levels may differ.", "Only the nearest neighbours are listed, so longer bonds may be left out.", "The remaining notes are on the crystal's structure and ground state.", "The gap in r²SCAN is typically 20 to 30% too narrow, by our tests."], "caution": "Some of these results are doubtful; see the notes after them.", "values": {"host_band_gap_eV": 4.67, "stable_charges": null, "transition_levels": [{"charges": "+1/-1", "above_valence_band_eV": null, "below_conduction_band_eV": null}]}, "structure": {"cell": {"a": 11.768, "b": 5.973, "c": 4.969, "beta": 109.83}, "sites": [["Sr", "4i", 0.2778, 0, 0.8312], ["Ge", "2a", 0, 0, 0], ["Ge", "4h", 0, 0.2639, 0.5], ["O", "4i", 0.0936, 0, 0.3969], ["O", "4i", 0.3983, 0, 0.5256], ["O", "8j", 0.0904, 0.218, 0.8828]], "relaxed_in": "r²SCAN", "starting_structure": "a calculated one from the Alexandria database"}, "ground_state": {"method": "r²SCAN", "program": "our DFT code", "energy_above_hull_meV_per_atom": 51, "magnetic_order": "none"}, "notes_on_the_results": {"notes": ["VASP then ran HSE06 on three of the defect's structures and on the perfect cell, with the atoms held. Those are the states that were stable in r²SCAN or might become so, and the hybrid hasn't tested any other charge. The valence-band top is the perfect cell's highest level, moved by r²SCAN's step from its k-point to the true top, and the gap of 4.7 eV is HSE06's by our DFT code.", "As the Fermi level rises through the gap, the defect's charge seems to go from +1 to −1. (+1/−1) isn't settled: at a charge of 0, the study in r²SCAN, with self-interaction taken out, traps its electron, and the hybrid binds it less than that study does, and by under 0.6 eV if at all, on a structure from that study. Whatever that state's energy, the charges +1 and −1 cross 3.89 eV above the valence-band top and 0.77 eV below the conduction-band bottom, so the donor level is at least that deep. The charge of −1 may not be stable at all, since the state at a charge of 0 may lie lower.", "Counting from the valence-band top, the study from r²SCAN's energies, in the same gap, has (+1/0) at 3.62 eV; (0/−1) unsettled at 4.04 eV. That study's energy at a charge of 0 isn't plain r²SCAN's, whose self-interaction tends to spread a carrier. The trapped electron's energy is taken from its orbital, as calculated in the same structure without that carrier. Not all of that study's levels are settled.", "At a charge of +1, it has 6 O at 1.96 to 2.07 Å, where Ge had 6 O at 1.86 to 2.08 Å. At a charge of −1, it has 5 O at 2.03 to 2.36 Å, where Ge had 6 O at 1.86 to 2.08 Å (of which 1 O is now 2.58 Å away), and lies 0.4 Å off the site, and 2 O atoms have moved 0.6 to 0.7 Å away from the defect's site.", "With self-interaction taken out, the study in r²SCAN traps an electron 1.04 eV from the conduction-band bottom, at a charge of 0. Methods can differ by half an eV or more on such a carrier, even on one structure.", "These further numbers aren't settled. A state at a charge of 0 isn't counted, since a carrier is bound less than in r²SCAN with its self-interaction taken out. If it is counted, then by HSE06's own states, at +1, 0 and −1, the metastable (+1/0) lies 0.37 eV below the conduction-band bottom.", "HSE06 often makes so wide a gap too narrow, by a few tenths of an eV or, in the widest, by over 2 eV, so levels may lie further from one edge or both than is given, and one just inside the true gap may be missed."], "on_the_method": {"known_error": "Twenty donors' levels were 0.13 eV from measured ones on average, but the eight deeper than 0.1 eV were 0.3 off and the worst 1.2."}}, "run_times": {"this_property": ["Our DFT code, r²SCAN single point (13 atoms, 60 k-points): 10 s on 4 vCPUs (Intel Xeon).", "Our DFT code, HSE06 single point with band energies (13 atoms, 32 k-points, bands at 2 k-points): 39 s on 16 vCPUs (Intel Xeon).", "Our DFT code, r²SCAN single point with band energies (13 atoms, 135 k-points, bands at 4 k-points): 15 s on 4 vCPUs (Intel Xeon).", "Our DFT code, r²SCAN DFPT Γ-point phonons, permittivity and Born charges with their ground state (13 atoms, 60 k-points, further k-points of its own for the field's response): 25 s on 16 vCPUs (AMD EPYC).", "pydefect, finite-size charge corrections, 19 runs: 2 to 4 s each on 4 vCPUs, summing to 43 s.", "Its runs, timed or not, include those on the perfect crystal, and the semilocal search for the defect's structures."]}}